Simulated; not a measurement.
{"material": "amorphous SiO₂/largely crystalline HfO₂ with an oxide layer of Sm", "family": "dipole layers between amorphous silica and largely crystalline hafnia", "design": {"dopant": "Sm", "codopant": null, "share": 50}, "added_cations_1e14_per_cm2": {"Sm": 7.26}, "method": "Learned potentials made this structure. NEP89 quenched the two films, and PET-MAD relaxed them, and then, with every mass set to 25 u, melted the middle of the stack at 5000 K, held it at 3200 K for 4.5 ps, cooled it to 1400 K in 9 ps and then to 100 K, and relaxed it. r²SCAN in our DFT code at 500 eV (PAW, Γ point, dipole correction) then relaxed it for up to 12 steps, towards 0.12 eV/Å. Atoms tagged 0 stayed where the potentials put them, and those tagged 2 moved as one body. The undoped stacks' and crystalline oxides' values were calculated beforehand in our DFT code, with the same PAW files. A threshold shift is the vacuum step of a blank, which is the same stack with a layer of HfO₂, less this stack's. The learned potential is poor for open 4f shells, so it melted Y in place of Sm, and only the DFT relaxation tells the two apart. There Sm is trivalent, with its 4f electrons held in the core, so their levels are left out of the gap.", "check_against_measurements": "This method missed its check: for six elements, differences between mean shifts were 0.32 V off, where 0.25 was allowed and predicting no change gives 0.44. That supports a large change's direction, and not its size. The other quantities are unchecked. No measured shift was compared for Sm.", "limits": "There is no silicon channel, gate metal or fixed charge, and the layer was put at the interface by hand. The potentials have no explicit long-range electrostatics. PET-MAD's energies favour large dipoles more than r²SCAN's do, so it probably exaggerates differences between layers. The slab's free faces can set its gap. The melt's height is fixed by an assumed volume for each oxide, which the added thickness mostly repeats.", "note": "This is one small glass. Its step scatters from glass to glass by 0.6 to 1.2 V, depending on the layer, so only the mean of many is a prediction. A state's shares are as our DFT code divides it among the atoms, and another division would give other shares.", "caution": "Some of these results are doubtful; see the notes after them.", "zero_of_the_shifts": "The blank only adds HfO₂ to HfO₂, which should shift nothing, yet its vacuum step lies 0.26 ± 0.05 V from that of the stack with no layer, for an unknown cause. So the zero of these shifts is unsure by about that much, and those from the blank were mostly more negative than the measured ones.", "threshold_shift_of_all_cells_V": {"mean": -0.612, "standard_error": 0.08, "cells": 127, "mean_from_the_stack_with_no_layer": -0.344}, "r2SCAN": {"vacuum_step_hafnia_less_silica_eV": -1.325, "slab_gap_eV": 4.19, "highest_filled_state_shares": {"Si": 0.02, "O": 0.94, "Hf": 0.01, "Sm": 0.03}, "lowest_empty_state_shares": {"Si": 0.0, "O": 0.39, "Hf": 0.61, "Sm": 0.0}, "threshold_shift_V": 0.084, "largest_force_left_eV_per_angstrom": 0.352, "dopants": {"Sm": {"effective_coordination_number": 5.48, "oxygen_bond_angstrom": 2.344, "share_of_its_oxygens_on_Si": 0.48, "share_of_its_oxygens_on_Hf": 0.52}}, "Si_O_Si_bridges": 42, "oxygens_on_one_Si": 12, "O_O_bonds": 0}, "structure_from_the_learned_potentials": {"cell_angstrom": [10.5, 10.5, 29.0], "elements": "Si Si O O O O Si Si O Si Si Si O O Si O O O O O Si Si Si O Si Si O O Si Si O Si O O O O O Si Si O O O O O O O O O O O Si O Si O O O Si O O O Si O O O O O O O O Si Si O O O O O Hf Hf Hf O O O Hf O O O O O Hf O Hf O Hf O O O O Hf O O Hf O Hf Hf Hf O O Hf Hf O Hf O O O O O Hf O O O O O Hf Hf Hf O Hf O Hf O O O O O O Hf O O O O O Hf O Hf O Sm O Sm Sm Sm O Sm Sm O O Sm O O O O Sm O O O", "tags": "11101110100010000010101010011111000100001110011001001010010111100110010111211111121212222121212112221222111211222212111221212112221111222222112111111111111111111111", "positions_angstrom": [[1.844, 10.266, 12.591], [8.17, 1.034, 9.09], [1.848, 5.662, 9.353], [2.651, 1.291, 7.069], [2.574, 0.798, 13.609], [0.399, 0.437, 12.277], [4.399, 7.586, 12.146], [8.625, 1.405, 5.96], [9.282, 8.977, 11.935], [2.862, 2.906, 7.0], [1.826, 6.92, 8.353], [10.411, 3.842, 5.91], [8.12, 6.793, 12.224], [6.499, 3.457, 7.233], [7.624, 4.631, 7.277], [4.256, 3.054, 6.078], [7.015, 5.874, 6.454], [8.949, 10.359, 5.537], [6.691, 9.171, 12.052], [7.37, 8.236, 5.412], [9.38, 0.165, 11.853], [3.783, 0.12, 7.107], [2.472, 4.228, 9.781], [3.461, 9.398, 6.076], [7.84, 8.262, 11.506], [7.291, 8.768, 8.618], [8.755, 1.414, 7.603], [8.859, 4.15, 18.446], [5.504, 0.078, 16.886], [8.141, 3.995, 10.092], [8.351, 0.722, 12.967], [2.843, 4.989, 12.466], [2.096, 7.242, 5.207], [6.136, 8.044, 7.728], [7.091, 1.838, 5.474], [1.202, 4.974, 12.28], [9.135, 4.276, 6.823], [0.604, 6.722, 5.694], [6.324, 7.329, 6.264], [3.176, 3.6, 8.458], [9.939, 3.017, 12.603], [1.5, 8.993, 13.617], [7.725, 2.457, 9.751], [7.843, 4.937, 8.841], [9.776, 2.42, 5.328], [7.662, 7.951, 9.94], [1.789, 8.299, 9.242], [1.421, 3.504, 6.493], [3.222, 7.095, 7.53], [9.636, 4.413, 10.494], [3.409, 7.758, 6.051], [8.639, 8.682, 7.659], [6.923, 5.661, 12.275], [4.869, 7.239, 5.543], [4.092, 8.143, 10.634], [10.0, 7.893, 5.429], [8.78, 8.806, 6.01], [2.529, 10.054, 11.118], [7.026, 10.352, 8.866], [7.191, 4.347, 11.383], [0.271, 3.841, 11.527], [3.405, 4.051, 13.617], [1.348, 3.218, 10.418], [5.224, 0.85, 6.882], [3.758, 9.966, 8.568], [5.573, 1.44, 17.813], [3.494, 4.558, 11.005], [0.204, 5.249, 5.073], [0.657, 6.54, 7.311], [3.062, 9.155, 9.853], [5.748, 2.313, 6.361], [9.163, 0.469, 10.26], [4.986, 6.91, 15.752], [3.176, 1.087, 19.134], [7.926, 2.488, 23.921], [1.024, 9.523, 20.276], [7.666, 5.898, 18.711], [4.994, 4.373, 19.751], [5.298, 7.957, 19.648], [4.074, 6.362, 19.111], [10.018, 9.406, 15.65], [2.676, 5.992, 23.915], [2.339, 5.876, 18.21], [10.368, 2.491, 23.864], [9.992, 6.07, 14.92], [7.928, 5.986, 23.916], [2.669, 9.492, 23.918], [10.321, 7.743, 21.907], [9.072, 7.74, 23.494], [4.679, 0.134, 15.513], [6.486, 9.488, 22.394], [0.856, 0.608, 18.048], [9.073, 0.737, 23.496], [9.572, 6.793, 17.877], [7.599, 4.234, 22.104], [6.364, 9.615, 20.302], [6.27, 6.03, 20.297], [3.82, 0.739, 23.494], [5.072, 0.738, 21.909], [7.601, 0.735, 22.108], [2.025, 2.442, 18.176], [5.072, 7.737, 21.907], [3.82, 7.741, 23.491], [3.822, 4.24, 23.496], [10.112, 0.572, 19.718], [2.401, 2.106, 16.277], [0.726, 2.501, 20.067], [1.236, 5.993, 22.388], [10.372, 7.654, 19.714], [3.282, 3.922, 18.788], [6.486, 5.987, 22.393], [7.6, 7.739, 22.106], [5.072, 4.238, 21.911], [10.323, 0.739, 21.908], [3.772, 9.251, 20.103], [10.369, 5.992, 23.861], [9.751, 5.007, 16.493], [7.761, 5.594, 16.597], [2.27, 6.185, 16.338], [2.35, 7.743, 22.1], [2.351, 0.742, 22.102], [5.602, 6.49, 11.945], [6.485, 2.485, 22.394], [5.062, 0.617, 19.762], [1.233, 9.492, 22.389], [2.474, 9.309, 16.588], [2.449, 9.605, 18.626], [10.364, 9.492, 23.863], [1.236, 2.491, 22.391], [2.675, 2.492, 23.92], [6.928, 5.05, 13.78], [7.682, 8.162, 14.848], [5.815, 2.496, 20.263], [9.047, 6.043, 20.23], [5.111, 9.488, 23.861], [9.073, 4.236, 23.491], [5.117, 2.488, 23.868], [5.118, 5.992, 23.867], [7.921, 9.488, 23.927], [2.351, 4.241, 22.104], [1.14, 5.828, 20.169], [10.275, 4.368, 19.822], [10.322, 4.237, 21.906], [6.724, 6.482, 15.224], [4.867, 9.566, 18.016], [3.157, 7.748, 15.093], [4.541, 8.617, 13.376], [7.522, 2.579, 17.595], [3.954, 2.204, 14.557], [9.897, 7.985, 14.025], [6.28, 4.351, 18.303], [8.093, 2.857, 13.736], [6.399, 10.144, 13.984], [8.565, 1.441, 19.007], [6.118, 1.917, 14.091], [8.486, 8.857, 17.115], [6.828, 7.663, 18.245], [7.064, 10.396, 16.423], [0.832, 4.296, 17.916], [3.184, 6.596, 12.752], [1.27, 0.195, 15.589], [1.574, 7.747, 18.588], [8.905, 3.239, 15.811], [9.271, 9.253, 19.147]]}, "structure_after_r2SCAN": {"cell_angstrom": [10.5, 10.5, 29.0], "elements": "Si Si O O O O Si Si O Si Si Si O O Si O O O O O Si Si Si O Si Si O O Si Si O Si O O O O O Si Si O O O O O O O O O O O Si O Si O O O Si O O O Si O O O O O O O O Si Si O O O O O Hf Hf Hf O O O Hf O O O O O Hf O Hf O Hf O O O O Hf O O Hf O Hf Hf Hf O O Hf Hf O Hf O O O O O Hf O O O O O Hf Hf Hf O Hf O Hf O O O O O O Hf O O O O O Hf O Hf O Sm O Sm Sm Sm O Sm Sm O O Sm O O O O Sm O O O", "tags": "11101110100010000010101010011111000100001110011001001010010111100110010111211111121212222121212112221222111211222212111221212112221111222222112111111111111111111111", "positions_angstrom": [[1.823, 10.224, 12.493], [8.176, 1.035, 9.079], [1.883, 5.685, 9.378], [2.651, 1.291, 7.069], [2.585, 0.768, 13.465], [0.335, 0.358, 12.319], [4.376, 7.482, 11.985], [8.625, 1.405, 5.96], [9.204, 8.975, 11.856], [2.862, 2.906, 7.0], [1.826, 6.92, 8.353], [10.411, 3.842, 5.91], [8.069, 6.785, 12.162], [6.499, 3.457, 7.233], [7.624, 4.631, 7.277], [4.256, 3.054, 6.078], [7.015, 5.874, 6.454], [8.949, 10.359, 5.537], [6.607, 9.133, 11.78], [7.37, 8.236, 5.412], [9.34, 0.163, 11.782], [3.783, 0.12, 7.107], [2.465, 4.216, 9.75], [3.461, 9.398, 6.076], [7.809, 8.221, 11.387], [7.291, 8.768, 8.618], [8.755, 1.414, 7.603], [8.792, 3.668, 18.296], [5.366, -0.148, 16.62], [8.144, 3.995, 10.092], [8.222, 0.752, 12.784], [2.829, 4.907, 12.403], [2.096, 7.242, 5.207], [6.136, 8.044, 7.728], [7.091, 1.838, 5.474], [1.194, 4.893, 12.209], [9.135, 4.276, 6.823], [0.604, 6.722, 5.694], [6.324, 7.329, 6.264], [3.176, 3.6, 8.458], [10.007, 2.838, 12.429], [1.503, 8.911, 13.458], [7.734, 2.454, 9.755], [7.843, 4.937, 8.841], [9.776, 2.42, 5.328], [7.726, 7.845, 9.839], [1.725, 8.324, 9.179], [1.421, 3.504, 6.493], [3.222, 7.095, 7.53], [9.638, 4.435, 10.474], [3.409, 7.758, 6.051], [8.639, 8.682, 7.659], [6.853, 5.674, 12.263], [4.869, 7.239, 5.543], [4.012, 8.097, 10.523], [10.0, 7.893, 5.429], [8.78, 8.806, 6.01], [2.479, 10.075, 11.015], [7.026, 10.352, 8.866], [7.247, 4.319, 11.439], [0.284, 3.767, 11.429], [3.387, 4.037, 13.595], [1.325, 3.185, 10.292], [5.224, 0.85, 6.882], [3.758, 9.966, 8.568], [5.374, 1.183, 17.565], [3.498, 4.433, 10.979], [0.204, 5.249, 5.073], [0.657, 6.54, 7.311], [3.011, 9.15, 9.788], [5.748, 2.313, 6.361], [9.228, 0.459, 10.18], [4.8, 6.526, 15.652], [3.121, 0.752, 18.979], [7.861, 2.157, 23.649], [0.936, 9.245, 20.014], [7.666, 5.443, 18.418], [4.968, 4.053, 19.483], [5.263, 7.621, 19.274], [4.052, 6.048, 18.76], [9.941, 9.162, 15.509], [2.611, 5.662, 23.642], [2.26, 5.573, 17.984], [10.302, 2.16, 23.592], [9.803, 5.662, 14.561], [7.863, 5.656, 23.644], [2.604, 9.161, 23.646], [10.256, 7.413, 21.635], [9.007, 7.409, 23.221], [4.531, -0.122, 15.256], [6.42, 9.157, 22.121], [0.782, 0.32, 17.87], [9.008, 0.406, 23.224], [9.55, 6.406, 17.643], [7.533, 3.904, 21.832], [6.329, 9.253, 20.0], [6.247, 5.727, 19.982], [3.754, 0.408, 23.222], [5.006, 0.407, 21.637], [7.536, 0.405, 21.836], [1.959, 2.138, 18.091], [5.007, 7.406, 21.635], [3.754, 7.41, 23.219], [3.757, 3.909, 23.223], [9.97, 0.222, 19.466], [2.35, 1.945, 16.199], [0.598, 2.149, 19.852], [1.171, 5.662, 22.116], [10.311, 7.269, 19.479], [3.211, 3.619, 18.654], [6.421, 5.656, 22.12], [7.534, 7.408, 21.834], [5.006, 3.908, 21.638], [10.258, 0.408, 21.636], [3.755, 8.878, 19.764], [10.303, 5.661, 23.589], [9.879, 4.724, 16.224], [7.813, 4.953, 16.34], [1.907, 5.904, 16.115], [2.284, 7.413, 21.827], [2.286, 0.412, 21.83], [5.564, 6.402, 11.67], [6.42, 2.154, 22.122], [5.03, 0.298, 19.496], [1.168, 9.162, 22.116], [2.37, 9.157, 16.428], [2.314, 9.32, 18.432], [10.298, 9.162, 23.591], [1.171, 2.161, 22.118], [2.609, 2.161, 23.647], [6.78, 5.166, 13.777], [7.553, 7.985, 14.757], [5.807, 2.161, 20.007], [8.99, 5.684, 19.983], [5.045, 9.157, 23.589], [9.008, 3.906, 23.219], [5.051, 2.157, 23.595], [5.053, 5.661, 23.595], [7.856, 9.158, 23.654], [2.285, 3.91, 21.832], [1.106, 5.515, 19.931], [10.218, 4.044, 19.583], [10.257, 3.907, 21.633], [6.663, 6.367, 15.48], [4.959, 9.21, 17.704], [3.073, 7.588, 14.929], [4.574, 8.462, 13.24], [7.443, 2.254, 16.989], [3.965, 2.182, 14.601], [9.825, 7.715, 13.844], [6.184, 3.999, 18.001], [8.119, 2.99, 13.609], [6.391, 10.005, 13.822], [8.53, 0.723, 18.272], [6.284, 2.003, 14.554], [8.384, 8.898, 17.051], [6.789, 7.146, 17.655], [6.92, 10.284, 16.125], [0.809, 3.974, 17.758], [3.151, 6.517, 12.594], [1.115, 0.122, 15.377], [1.518, 7.435, 18.365], [9.28, 2.886, 15.568], [9.128, 8.849, 19.181]]}, "notes_on_the_results": {"known_limit": "Where our DFT code holds a lanthanide's 4f shell in the core, it uses pslibrary's PAW files with an added f projector. That projector was set by agreement with VASP, so a repeat in VASP isn't wholly independent. "}, "run_times": ["melt and quench of 2 cells with the learned potential PET-MAD, 64 runs (164 atoms): 2,172 to 5,386 s each on 4 vCPUs (AMD EPYC, Intel Xeon).", "r²SCAN relaxation in our DFT code, 128 runs (164 atoms): 154 to 1,190 s each on 16 vCPUs (AMD EPYC, Intel Xeon).", "HSE06 single point in our DFT code, 4 runs (164 atoms): 457 to 624 s each on 16 vCPUs (AMD EPYC)."]}